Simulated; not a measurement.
{"formula": "AuIrS2", "space_group": "P6_3/mmc", "property": "orbital make-up of the electronic states", "method": {"name": "r²SCAN, with Löwdin's projections of the states", "program": "our DFT code", "known_error": "In our tests on 61 crystals, our DFT code and VASP agreed within 0.05 eV on a centre and 1 point on a share nine times in ten, but another choice of orbitals often changes a share by 10 to 60% of itself, and typically moves a centre by 0.1 eV, or by 0.3 for an early metal's d and 0.7 for a metal's p."}, "notes": ["Our DFT code projects the states on free atoms' orbitals, made orthogonal by Löwdin's method, and our own script averages over energy, so counts and shares are approximate.", "A shell's centre is the mean energy of the middle 80% of its filled states, over all its element's atoms, and its marks are the means around their 10% and 90% points. Its count includes its share of the bonds, so a formally empty shell has one too.", "Energies are from the valence-band top, and states are counted down to −12 eV, or −17 for S 3p. A shell may have gaps between its marks, so its centre is a mean and needn't be a level. Weight in a distant band can pull a mark far out, and the centre too.", "The shares of the highest filled and the lowest empty state are means over any states that are degenerate with them. Those within 0.3 eV can differ, since a flatter band nearby can outweigh that state.", "The rest of the states lies in shells that aren't named, such as most elements' outer s, or in no orbital, as between the atoms. Most metals' empty p shells aren't projected on, so their neighbours' counts and shares take in part of that weight.", "These states are calculated without spin–orbit coupling, which would split Au 5d and Ir 5d.", "The remaining notes are on the crystal's structure and ground state.", "The gap in r²SCAN is typically 20 to 30% too narrow, by our tests."], "values": {"filled_shells": {"Au 5d": {"electrons_per_atom": 9.6, "centre_eV": -3.21, "lower_mark_eV": -5.2, "upper_mark_eV": -2.0}, "Ir 5d": {"electrons_per_atom": 7.6, "centre_eV": -2.72, "lower_mark_eV": -6.1, "upper_mark_eV": -0.7}, "S 3p": {"electrons_per_atom": 4.4, "centre_eV": -4.46, "lower_mark_eV": -7.1, "upper_mark_eV": -1.0}}, "shares_within_0.3_eV_of_the_valence_band_top_percent": {"Ir 5d": 46, "S 3p": 45, "Au 5d": 6, "the rest": 4}, "shares_within_0.3_eV_of_the_conduction_band_bottom_percent": {"Ir 5d": 43, "S 3p": 19, "Au 5d": 5, "the rest": 33}, "shares_of_the_highest_filled_state_percent": {"Ir 5d": 49, "S 3p": 44, "Au 5d": 4, "the rest": 3}, "shares_of_the_lowest_empty_state_percent": {"Ir 5d": 47, "S 3p": 11, "Au 5d": 6, "the rest": 36}}, "structure": {"cell": {"a": 3.58, "c": 13.851}, "sites": [["Au", "2c", "1/3", "2/3", 0.25], ["Ir", "2a", 0, 0, 0], ["S", "4f", "1/3", "2/3", 0.0837]], "relaxed_in": "r²SCAN", "starting_structure": "a calculated one from the Alexandria database"}, "ground_state": {"method": "r²SCAN", "program": "our DFT code", "energy_above_hull_meV_per_atom": 0, "magnetic_order": "none"}, "run_times": {"this_property": ["Our DFT code, r²SCAN single point with density of states (8 atoms, 192 k-points, 1,296-point k-mesh for the density of states): 8 s on 16 vCPUs (AMD EPYC)."]}}